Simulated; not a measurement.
{"formula": "NiPt3", "space_group": "P-6m2", "property": "plasma frequency and Fermi velocity", "method": {"name": "r²SCAN", "program": "The DFT code and BoltzTraP2 26.3.1", "known_error": "In our tests on 28 metals, its plasma frequencies missed the measured ones by 13% in the median and were mostly too high, most of all in the magnets Fe and FeSn, at 1.7 and 2.6 times the measured."}, "notes": ["BoltzTraP2 interpolated the bands from 423 irreducible k-points. The sums over the Fermi surface are at 300 K, without spin–orbit coupling. The plasma frequency is Drude's, unscreened. All electrons are taken to have one mean free path λ, which isn't calculated. Correlations that make electrons heavier are left out.", "These are the figures of the magnetic order that is given, and can change much with that order.", "The remaining notes are on the crystal's structure and ground state.", "r²SCAN can give a metal moments that are too large, or that the real one lacks, and can choose the wrong order."], "caution": "The crystal's structure or ground state is in some doubt; see the notes after the results.", "values": {"plasma_frequency_eV": 6.82, "rms_fermi_velocity_1e5_m_per_s": 5.42, "resistivity_times_mean_free_path_1e-16_ohm_m2": 6.65, "lowest_plasma_frequency_eV": 4.49, "highest_plasma_frequency_eV": 7.72, "resistivity_times_mean_free_path_along_best_axis_1e-16_ohm_m2": 5.23, "resistivity_times_mean_free_path_along_worst_axis_1e-16_ohm_m2": 14.4, "spin_polarisation_of_current_percent": 15}, "structure": {"cell": {"a": 2.733, "c": 8.97}, "sites": [["Ni", "1a", 0, 0, 0], ["Pt", "1b", 0, 0, 0.5], ["Pt", "2h", "1/3", "2/3", 0.2301]], "relaxed_in": "r²SCAN", "starting_structure": "a calculated one from the Alexandria database"}, "ground_state": {"method": "r²SCAN", "program": "dft", "energy_above_hull_meV_per_atom": 80, "magnetic_order": "ferromagnetic"}, "notes_on_the_results": {"notes": ["The plasma frequency is 7.72 eV in the ab plane and 4.49 along c, with a root mean square of 6.82.", "The resistivity times λ is 5.23 × 10⁻¹⁶ Ω m² in the ab plane and 14.4 along c, with a harmonic mean of 6.65.", "The mean plasma frequency is 5.17 eV for the majority spin and 4.44 eV for the minority spin, which add in squares. In these sums the two spins have 0.43 and 0.45 states per eV and atom, with root-mean-square velocities of 5.86 and 4.95 × 10⁵ m/s. With one relaxation time, the current's spin polarisation is 15%, in favour of the majority spin.", "The remaining notes are on the crystal's structure and ground state.", "Another structure of this formula, one built by analogy with a form of CoPt₃, in space group R-3m, lies 77 meV per atom below the crystal.", "In its magnetic order, a distortion shifts atoms by up to 0.02 Å, which is averaged out in the structure that is given.", "The search for the ground state has two passes, and its times and messages cover both. That descent is used where it ends clearly lower. The competing phases had no such descent, so a magnetic one may have a lower state too, which would raise the crystal against it.", "The filling of the orbitals can lower the symmetry, and so split sites and k-points that would be equivalent. The space group, polarity and names of k-points here are those of the structure with any slight distortion averaged out. To within 0.01 Å, the relaxed atoms themselves have the space group P3m1."]}, "run_times": {"this_property": ["r²SCAN single point with band energies, 3 runs (4 atoms, 4,608 k-points, spin-polarised): from 1.7 min (bands at 320 k-points) to 5.1 min (bands at 423 k-points) on 4 vCPUs (Intel Xeon), summing to 12 min.", "BoltzTraP2, band interpolation and Boltzmann transport, 2 runs (4 atoms, 18 bands): 41 s (423 irreducible k-points) and 42 s (180 irreducible k-points) on 4 vCPUs (AMD EPYC).", "Together these used 53 vCPU-minutes."]}}